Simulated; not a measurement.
{"formula": "ZnNiCr4O8", "space_group": "Cm", "property": "Bader charges", "method": {"name": "r²SCAN+U (U = 2.4 eV on Ni and 1 eV on Cr), with Bader's analysis of the density", "program": "our DFT code", "known_error": "In our tests on over 100 crystals, our DFT code's and VASP's mean charges of an element differed by 0.01 e in the median, and by about 0.3 e at most, in perchlorates, where our DFT code's match a calculation with all the electrons."}, "notes": ["A Bader charge is not an oxidation state: in a salt it's usually smaller, and in an alloy it also counts how the atoms share the space.", "Our own script averages the atoms' charges, and gives any maximum of the density on a bond between two like atoms of a non-metal or metalloid to those atoms.", "The remaining notes are on the crystal's structure and ground state.", "In our tests on oxides, the gap in r²SCAN with a U missed measured ones by 0.5 eV on average, and was about as often too wide as too narrow.", "r²SCAN+U can choose the wrong magnetic order, or give one to a crystal that really has none.", "With a U, an order of the d orbitals can distort a crystal far more than it really does."], "caution": "The crystal's structure or ground state is in some doubt; see the notes after the results.", "values": {"mean_charges_e": {"Zn": 1.34, "Ni": 1.34, "Cr": 1.85, "O": -1.26}, "mean_basin_volumes_Å3": {"Zn": 10.6, "Ni": 11.0, "Cr": 7.6, "O": 11.6}}, "structure": {"cell": {"a": 10.109, "b": 5.887, "c": 5.904, "beta": 124.57}, "sites": [["Zn", "2a", 0, 0, 0], ["Ni", "2a", 0.2515, 0, 0.7594], ["Cr", "2a", 0.6249, 0, 0.3791], ["Cr", "2a", 0.6251, 0, 0.8763], ["Cr", "4b", 0.3739, 0.2506, 0.3767], ["O", "2a", 0.3844, 0, 0.6124], ["O", "2a", 0.3877, 0, 0.1665], ["O", "2a", 0.8634, 0, 0.1376], ["O", "2a", 0.8638, 0, 0.5939], ["O", "4b", 0.1123, 0.2701, 0.6133], ["O", "4b", 0.1343, 0.274, 0.1357]], "relaxed_in": "r²SCAN+U (U = 2.4 eV on Ni and 1 eV on Cr)", "starting_structure": "a calculated one from the Materials Project"}, "ground_state": {"method": "r²SCAN+U", "program": "our DFT code", "energy_above_hull_meV_per_atom": 12, "magnetic_order": "antiferromagnetic", "kind_of_order_is_decided_in_this_method": false}, "notes_on_the_results": {"notes": ["The remaining notes are on the crystal's structure and ground state.", "The crystal's relaxation began in space group F-43m with 14 atoms in the primitive cell, and didn't keep that symmetry.", "The magnetic order is undecided, since the lowest states are too close to rank with confidence.", "The magnetic order is in doubt, since the runs that ranked the orders may have filled the orbitals differently."]}, "run_times": {"this_property": ["Our DFT code, r²SCAN+U single point with Bader charges (28 atoms, 200 k-points, spin-polarised): 1.8 min on 16 vCPUs (AMD EPYC)."]}}